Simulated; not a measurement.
{"formula": "YCu2Zn3", "space_group": "P6/mmm", "property": "relaxed structure and formation energy", "method": {"name": "r²SCAN", "program": "dft", "known_error": "On alloys and other crystals with few anions or none in our tests, it missed measured formation enthalpies by 0.05 eV per atom and volumes by 1.5% on average. Its competing phases and elements may have used any of our builds. Put on one zero, their energies agreed within 0.13 meV per atom in nine of ten, but about one magnetic run in fifty ended in another state."}, "notes": ["A learned potential took the relaxation's first steps, and DFT finished it. No distortion of lower symmetry was looked for, except any that an order of spins or orbitals brings, so the crystal may be unstable against one.", "The hull is built from a list of measured and predicted phases of these elements, in the same method. Most of those were relaxed by a learned potential and then loosely by DFT, which in a few left the potential's cell as it was.", "In our tests the cohesive energies of 22 transition metals missed by 0.4 eV per atom on average, and a compound carries its elements' errors in proportion.", "The states at the Fermi level are averaged over about 0.1 eV.", "The formation energy is relative to hcp Y (ferromagnetic in r²SCAN, unlike the real metal; the moments lower that metal by about 40 meV per Y atom), fcc Cu and hcp Zn.", "Our list of phases has no other structure of this formula, so none was compared."], "structure": {"cell": {"a": 5.118, "c": 4.136}, "sites": [["Y", "1a", 0, 0, 0], ["Cu", "2c", "1/3", "2/3", 0], ["Zn", "3g", 0.5, 0, 0.5]], "relaxed_in": "r²SCAN", "before_relaxation": {"source": "a calculated one from the Alexandria database", "space_group": "P6/mmm", "cell": {"a": 5.161, "c": 4.207}, "sites": [["Y", "1a", 0, 0, 0], ["Cu", "2c", "1/3", "2/3", 0], ["Zn", "3g", 0.5, 0, 0.5]]}}, "values": {"formation_energy_eV_per_atom": -0.342, "energy_above_hull_meV_per_atom": 0, "cohesive_energy_eV_per_atom": 3.06, "band_gap_eV": 0.0, "states_at_fermi_level_per_eV_per_atom": 0.44, "unenhanced_sommerfeld_coefficient_mJ_per_K2_per_mol_of_atoms": 1.05, "density_g_per_cm3": 7.29, "volume_Å3_per_atom": 15.64, "magnetic_order": "none", "dimensions_of_bonding": 3, "is_polar": false, "nearest_neighbours_Å": {"Cu–Zn": 2.54, "Y–Cu": 2.95}, "neighbours": {"Y": "6 Cu at 2.95 Å and 12 Zn at 3.29 Å", "Cu": "6 Zn at 2.54 Å, 3 Y at 2.95 Å and 3 Cu at 2.95 Å", "Zn": "4 Cu at 2.54 Å, 4 Zn at 2.56 Å and 4 Y at 3.29 Å [icosahedron]"}, "lowest_mixture_of_other_formulas": [{"formula": "Y2Cu5Zn5", "space_group": "Pmmm", "share_of_atoms": 0.744, "formation_energy_eV_per_atom": -0.319, "structure_is_by_analogy": true}, {"formula": "Y2Cu3Zn14", "space_group": "R-3m", "share_of_atoms": 0.147, "formation_energy_eV_per_atom": -0.3, "structure_is_from": "our own calculations"}, {"formula": "YZn3", "space_group": "Pnma", "share_of_atoms": 0.108, "formation_energy_eV_per_atom": -0.407, "structure_is_from": "the Materials Project"}], "energy_above_that_mixture_meV_per_atom": -16}, "notes_on_the_results": {"notes": ["The relaxed crystal is itself among the listed phases, one built by analogy with a form of CeCu₂Zn₃.", "No lower state came from starting with parallel or opposed spins."]}, "run_times": {"relaxation_and_ground_state": ["The learned potential PET-MAD, first guess at the structure, which DFT may not use (6 atoms): 11 s on 4 vCPUs (AMD EPYC).", "r²SCAN single point, 11 runs: from 6 s (6 atoms, 441 k-points, light settings) to 37 s (12 atoms, 216 k-points, spin-polarised, light settings) on 4 vCPUs (AMD EPYC), summing to 2.1 min.", "r²SCAN single point (12 atoms, 240 k-points, spin-polarised, light settings): 11 s on 16 vCPUs (AMD EPYC).", "r²SCAN relaxation (6 atoms, 576 k-points, 4 steps): 10 s on 4 vCPUs (AMD EPYC).", "r²SCAN single point with band energies (6 atoms, 640 k-points, bands at 209 k-points): 15 s on 4 vCPUs (AMD EPYC).", "Together these used 14 vCPU-minutes."]}}